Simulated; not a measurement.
{"formula": "VS3O9", "space_group": "Cc", "property": "orbital make-up of the electronic states", "method": {"name": "r²SCAN+U (U = 1 eV on V), with Löwdin's projections of the states", "program": "our DFT code", "known_error": "In our tests on eleven compounds of Cr to Ni, VASP's U, which acts on other orbitals than our DFT code's, gave the d states 1 to 9 points more of the valence edge, in one made the lowest empty state another band's, and moved the d states' centre up by up to 0.4 eV and the anion's p down by up to 0.6 in the five where those were compared, while another choice of orbitals often changes a share by 10 to 60% of itself."}, "notes": ["Our DFT code projects the states on free atoms' orbitals, made orthogonal by Löwdin's method, and our own script averages over energy, so counts and shares are approximate.", "A shell's centre is the mean energy of the middle 80% of its filled states, over all its element's atoms, and its marks are the means around their 10% and 90% points. Its count includes its share of the bonds, so a formally empty shell has one too.", "What a shell has below the lowest energy that is counted, as in the 2s bands of N, O and F, is left out, so its count can be short.", "Energies are from the valence-band top, and states are counted down to −12 eV. A shell may have gaps between its marks, so its centre is a mean and needn't be a level. Weight in a distant band can pull a mark far out, and the centre too.", "The U lowers the filled states of the shell that it acts on and raises the empty ones, so these figures depend on its size.", "The shares of the highest filled and the lowest empty state are means over any states that are degenerate with them. Those within 0.3 eV can differ, since a flatter band nearby can outweigh that state.", "The rest of the states lies in shells that aren't named, such as most elements' outer s, or in no orbital, as between the atoms. Most metals' empty p shells aren't projected on, so their neighbours' counts and shares take in part of that weight.", "The remaining notes are on the crystal's structure and ground state.", "In our tests on oxides, the gap in r²SCAN with a U missed measured ones by 0.5 eV on average, and was about as often too wide as too narrow.", "r²SCAN+U can choose the wrong magnetic order, or give one to a crystal that really has none."], "structure": {"cell": {"a": 13.334, "b": 6.692, "c": 9.607, "beta": 123.07}, "sites": [["V", "4a", 0, 0.2041, 0], ["S", "4a", 0.0455, 0.3383, 0.69], ["S", "4a", 0.2701, 0.0141, 0.7723], ["S", "4a", 0.3598, 0.3688, 0.7019], ["O", "4a", 0.0391, 0.3175, 0.8369], ["O", "4a", 0.0508, 0.4529, 0.1471], ["O", "4a", 0.1562, 0.0227, 0.1167], ["O", "4a", 0.2646, 0.1447, 0.8861], ["O", "4a", 0.2402, 0.4299, 0.5831], ["O", "4a", 0.3333, 0.1731, 0.3425], ["O", "4a", 0.3556, 0.123, 0.7208], ["O", "4a", 0.4132, 0.4431, 0.8709], ["O", "4a", 0.4462, 0.388, 0.6548]], "relaxed_in": "r²SCAN+U (U = 1 eV on V)", "starting_structure": "a calculated one from the Alexandria database"}, "values": {"filled_shells": {"V 3d": {"electrons_per_atom": 3.2, "centre_eV": -1.1, "lower_mark_eV": -6.7, "upper_mark_eV": 0.0}, "S 3p": {"electrons_per_atom": 1.5, "centre_eV": -7.22, "lower_mark_eV": -9.0, "upper_mark_eV": -3.0}, "O 2p": {"electrons_per_atom": 4.6, "centre_eV": -4.99, "lower_mark_eV": -8.6, "upper_mark_eV": -2.6}}, "shares_within_0.3_eV_of_the_valence_band_top_percent": {"V 3d": 76, "O 2p": 13, "S 3p": 8, "the rest": 2}, "shares_within_0.3_eV_of_the_conduction_band_bottom_percent": {"S 3p": 44, "O 2p": 36, "V 3d": 17, "the rest": 3}, "shares_of_the_highest_filled_state_percent": {"V 3d": 72, "O 2p": 16, "S 3p": 10, "the rest": 2}, "shares_of_the_lowest_empty_state_percent": {"S 3p": 42, "O 2p": 35, "V 3d": 19, "the rest": 3}}, "ground_state": {"method": "r²SCAN+U", "program": "our DFT code", "energy_above_hull_meV_per_atom": 89, "magnetic_order": "antiferromagnetic"}, "run_times": {"this_property": ["Our DFT code, r²SCAN+U single point with density of states (52 atoms, 36 k-points, 280-point k-mesh for the density of states, spin-polarised): 11 min on 16 vCPUs (AMD EPYC)."]}}